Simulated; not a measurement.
{"formula": "ScAm2TaO7", "space_group": "Imma", "property": "electric field gradients and quadrupole couplings", "method": {"name": "r²SCAN", "program": "dft", "known_error": "In our tests on 74 crystals, none a known magnet or with a U, 83 quadrupole couplings lay typically 10% from the measured ones, but small ones can be far off, and in four salts with nearly degenerate d orbitals Fe's Mössbauer splittings were mostly 1.6 to 3 times too large."}, "notes": ["The gradients are for atoms at rest. Vzz is the tensor's principal value of largest size. A coupling is the size of eQVzz/h, for the isotope's tabulated quadrupole moment Q (Stone, IAEA, INDC(NDS)-0833, 2021). A site's number counts its element's sites in the structure's order.", "Spin–orbit coupling is left out, which can move the gradients at and beside Am and Ta. In our tests it moved some heavy elements' by next to nothing, and Bi's in Bi₂Se₃ by over half.", "The gradients are those of the magnetic state, whose order, uneven filling of the orbitals or slight distortion can give a site a gradient or an asymmetry that the structure's symmetry forbids. Where it makes a site's atoms differ, the largest is given. An NQR line leaves out the hyperfine field of that order, which would split it.", "The remaining notes are on the crystal's structure and ground state.", "Nearly all the compounds of Am from which the hull is built are copies of like elements' compounds, so a missing competing phase is likelier than usual.", "A partly filled 5f shell has several states in r²SCAN, and a calculation can end in one that is up to 0.1 eV per atom above the lowest, with another gap and another ranking of the magnetic orders. In our tests against measurement, r²SCAN bound trivalent americium too weakly, by about 0.8 eV for each Am atom, and tetravalent by 0.4. So it can make americium divalent where it really isn't.", "The ground state's moments on americium are the spins alone, without the orbital moments that spin–orbit coupling brings. In trivalent americium, the usual kind, the orbital moment cancels the spin, so americium may really have no moment.", "r²SCAN puts the filled 5f levels of americium too high and the empty ones too low, so the real gap may be much wider than r²SCAN's, as it was by 1.5 to 2 eV in our tests of three dioxides.", "The ground state's two gaps alone don't show whether spin–orbit coupling has inverted the bands.", "r²SCAN can choose the wrong magnetic order, or give one to a crystal that really has none."], "caution": "Some of these results are doubtful; see the notes after them.", "values": {"sites": {"Sc": {"Vzz_1e21_V_per_m2": 4.82, "asymmetry": 0.37, "Vzz_axis": "at 70° to its shortest bond (to O)", "isotope": "45Sc", "quadrupole_coupling_size_MHz": 25.7, "highest_NQR_line_MHz": 5.42}, "Am1": {"Vzz_1e21_V_per_m2": null}, "Am2": {"Vzz_1e21_V_per_m2": null}, "Ta": {"Vzz_1e21_V_per_m2": 28.7, "asymmetry": 0.36, "isotope": "181Ta", "quadrupole_coupling_size_MHz": 2202, "highest_NQR_line_MHz": 466}, "O1": {"Vzz_1e21_V_per_m2": -2.54, "asymmetry": 0.75, "isotope": "17O", "quadrupole_coupling_size_MHz": 1.57, "highest_NQR_line_MHz": 0.433}, "O2": {"Vzz_1e21_V_per_m2": -1.61, "asymmetry": 0.86, "isotope": "17O", "quadrupole_coupling_size_MHz": 0.998, "highest_NQR_line_MHz": 0.27}, "O3": {"Vzz_1e21_V_per_m2": -0.28, "asymmetry": 0.42, "isotope": "17O", "quadrupole_coupling_size_MHz": 0.173, "highest_NQR_line_MHz": 0.05}, "O4": {"Vzz_1e21_V_per_m2": 2.24, "asymmetry": 0.62, "isotope": "17O", "quadrupole_coupling_size_MHz": 1.39, "highest_NQR_line_MHz": 0.391}}}, "structure": {"cell": {"a": 7.368, "b": 7.509, "c": 10.513}, "sites": [["Sc", "4c", 0.25, 0.25, 0.25], ["Am", "4a", 0, 0, 0], ["Am", "4d", 0.25, 0.25, 0.75], ["Ta", "4b", 0, 0, 0.5], ["O", "4e", 0, 0.25, 0.1521], ["O", "4e", 0, 0.25, 0.5648], ["O", "4e", 0, 0.25, 0.8712], ["O", "16j", 0.1976, 0.0351, 0.3753]], "relaxed_in": "r²SCAN", "starting_structure": "a guess, made by putting other elements into another crystal's structure, with its cell estimated from like compounds, by learned potentials and a fit to DFT's volumes"}, "ground_state": {"method": "r²SCAN", "program": "dft", "energy_above_hull_meV_per_atom": 0, "magnetic_order": "ferromagnetic"}, "notes_on_the_results": {"notes": ["In 10²¹ V/m², Vzz comes out as −35.4 (asymmetry 0.81) at Am1 and −44.1 (asymmetry 0.72) at Am2. That isn't given as a value, since the f shell may be partly filled, and this calculation can't be relied on for which of its orbitals are filled.", "Where the asymmetry is near 1, Vzz's sign and axis say little."]}, "run_times": {"this_property": ["r²SCAN single point with electric field gradients (22 atoms, 128 k-points, spin-polarised): 45 s on 16 vCPUs (Intel Xeon)."]}}